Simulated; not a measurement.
{"formula": "Li2SmGdF8", "space_group": "I-4", "property": "effective masses", "method": {"name": "r²SCAN without spin–orbit coupling or phonons, as the bare bands' conductivity masses, averaged over each edge's carriers at 300 K", "program": "Our DFT code and BoltzTraP2 26.3.1"}, "notes": ["A carrier's mass is the harmonic mean over directions.", "The distance to the next band is the least at one k-point, among the states within 0.1 eV of the edge.", "A density-of-states mass is that of one band with both spins which would hold as many carriers.", "Spin–orbit coupling on its heavy atoms can change the masses markedly.", "Real 4f levels, which are left out, can lie within the gap, and then take the place of a band edge.", "The moments are held in their order, which a real crystal may have lost at 300 K. Another order, even of nearly the same energy, can halve or double a heavy mass.", "Values are capped at 50 mₑ. A heavier mass is only rough, and the interpolation's noise can make it far too light.", "Coordinates of k are in the reciprocal axes of the conventional cell.", "The remaining notes are on the crystal's structure and ground state.", "Sm is calculated as trivalent, with its 4f electrons held in the core, so their moment and levels are left out. Its PAW file is pslibrary's, regenerated with an added f projector that was set by agreement with VASP.", "Sm's empty 4f level may really lie below the conduction band, and narrow the gap.", "The gap in r²SCAN is usually too narrow, unless a real 4f level lies inside it.", "r²SCAN can choose the wrong magnetic order, or give one to a crystal that really has none."], "caution": "Some of these results are doubtful; see the notes after them.", "structure": {"cell": {"a": 5.216, "c": 11.006}, "sites": [["Li", "2a", 0, 0, 0], ["Li", "2c", 0, 0.5, 0.25], ["Sm", "2b", 0, 0, 0.5], ["Gd", "2d", 0, 0.5, 0.75], ["F", "8g", 0.1578, 0.278, 0.9192], ["F", "8g", 0.1605, 0.7782, 0.3298]], "relaxed_in": "r²SCAN", "starting_structure": "a calculated one from the Alexandria database"}, "values": {"electron_mass_mₑ": "over 50", "electron_masses_by_direction_mₑ": {"in the ab plane": "over 50", "along c": "over 50"}, "electron_density_of_states_mass_mₑ": "over 50", "conduction_bottom_at": "near k = (0.26, 0.31, 0.09)", "distance_to_the_next_conduction_band_of_its_spin_eV": 0.0, "distance_to_the_conduction_bottom_of_the_other_spin_eV": 1.73, "hole_mass_mₑ": 25, "hole_masses_by_direction_mₑ": {"in the ab plane": 26, "along c": 22}, "hole_density_of_states_mass_mₑ": 16, "effective_density_of_valence_states_at_300_K_per_cm3": 1.6e+21, "valence_top_at": "near k = (0.22, 0.3, 1)", "distance_to_the_next_valence_band_of_its_spin_eV": 0.01, "distance_to_the_valence_top_of_the_other_spin_eV": 0.35}, "ground_state": {"method": "r²SCAN", "program": "our DFT code", "energy_above_hull_meV_per_atom": 9, "magnetic_order_without_the_4f_moments_of_Sm": "ferromagnetic", "kind_of_order_is_decided_in_this_method": false}, "notes_on_the_results": {"notes": ["Electrons, whose edge lies at a point near k = (0.26, 0.31, 0.09): 4500 mₑ in the ab plane and 5900 along c, with a harmonic mean of 4900. Their density-of-states mass, that of one band with both spins which would hold as many carriers as all their valleys do, is 78 mₑ. At the edge's own wavevector, the next band of its spin lies 0.01 eV higher. Among the states within 0.1 eV of the edge, that vertical distance falls to zero. The other spin's edge lies about 1.73 eV higher.", "HSE06 puts the conduction bottom at Γ, so the electrons' masses may differ from these.", "HSE06 puts the valence top at Γ, so the holes' masses may differ from these.", "The conduction bottom is probably gadolinium's empty 4f level, as it chiefly was in 161 of the 162 similar crystals with such heavy electrons whose edges we analysed. The electrons' masses then depend strongly on where that level falls, and in one repeat a second code's was nearly three times as heavy.", "A check of the slopes at some points suggests that the interpolation makes the electrons about 9% too heavy.", "The remaining notes are on the crystal's structure and ground state.", "The magnetic order is undecided, since the lowest states are too close to rank with confidence."], "on_the_method": {"known_error": "We have no test on magnets or on bands as narrow as its electrons' and holes', whose masses depend strongly on the functional, and whose real carriers often hop as small polarons."}}, "run_times": {"this_property": ["Our DFT code, r²SCAN single point with band energies, 4 runs (12 atoms, 256 k-points, spin-polarised): from 8 s (bands at 67 k-points) to 46 s (bands at 320 k-points) on 16 vCPUs, summing to 1.7 min.", "Our DFT code, r²SCAN single point with band energies (12 atoms, 256 k-points, bands at 2 k-points, spin-polarised): 42 s on 4 vCPUs (Intel Xeon).", "BoltzTraP2, band interpolation and Boltzmann transport (12 atoms, 19 bands, 122 irreducible k-points): 8 s on 4 vCPUs (AMD EPYC).", "Together these used 31 vCPU-minutes."]}}